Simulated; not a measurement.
{"formula": "Li3(N2H4)(BH4)3", "space_group": "P2_1", "property": "orbital make-up of the electronic states", "method": {"name": "r²SCAN, with Löwdin's projections of the states", "program": "our DFT code", "known_error": "In our tests on 61 crystals, our DFT code and VASP agreed within 0.05 eV on a centre and 1 point on a share nine times in ten, but another choice of orbitals often changes a share by 10 to 60% of itself, and typically moves a centre by 0.1 eV, or by 0.3 for an early metal's d and 0.7 for a metal's p."}, "notes": ["Our DFT code projects the states on free atoms' orbitals, made orthogonal by Löwdin's method, and our own script averages over energy, so counts and shares are approximate.", "A shell's centre is the mean energy of the middle 80% of its filled states, over all its element's atoms, and its marks are the means around their 10% and 90% points. Its count includes its share of the bonds, so a formally empty shell has one too.", "What a shell has below the lowest energy that is counted, as in the 2s bands of N, O and F, is left out, so its count can be short.", "Energies are from the valence-band top, and states are counted down to −12 eV. A shell may have gaps between its marks, so its centre is a mean and needn't be a level. Weight in a distant band can pull a mark far out, and the centre too.", "The shares of the highest filled and the lowest empty state are means over any states that are degenerate with them. Those within 0.3 eV can differ, since a flatter band nearby can outweigh that state.", "The remaining notes are on the crystal's structure and ground state.", "The gap in r²SCAN is typically 20 to 30% too narrow, by our tests."], "caution": "Some of these results are doubtful; see the notes after them.", "values": {"filled_shells": {"B 2p": {"electrons_per_atom": 2.9, "centre_eV": -1.45, "lower_mark_eV": -2.3, "upper_mark_eV": -0.7}, "N 2p": {"electrons_per_atom": 3.9, "centre_eV": -3.84, "lower_mark_eV": -6.8, "upper_mark_eV": -0.2}, "H 1s": {"electrons_per_atom": 0.9, "centre_eV": -3.01, "lower_mark_eV": -7.0, "upper_mark_eV": -0.8}}, "shares_within_0.3_eV_of_the_valence_band_top_percent": {"N 2p": 71, "H 1s": 13, "B 2p": 7, "the rest": 10}, "shares_within_0.3_eV_of_the_conduction_band_bottom_percent": {"H 1s": 31, "B 2p": 15, "N 2p": 4, "the rest": 50}, "shares_of_the_highest_filled_state_percent": {"N 2p": 66, "H 1s": 15, "B 2p": 10, "the rest": 9}, "shares_of_the_lowest_empty_state_percent": {"H 1s": 26, "N 2p": 5, "B 2p": 5, "the rest": 64}}, "structure": {"cell": {"a": 7.466, "b": 6.889, "c": 7.644, "beta": 92.42}, "sites": [["Li", "2a", 0.0859, 0, 0.3126], ["Li", "2a", 0.2965, 0.4988, 0.2072], ["Li", "2a", 0.3015, 0.2614, 0.7359], ["B", "2a", 0.1191, 0.3188, 0.4322], ["B", "2a", 0.1425, 0.471, 0.9206], ["B", "2a", 0.3855, 0.8592, 0.2595], ["N", "2a", 0.3001, 0.9724, 0.8049], ["N", "2a", 0.4538, 0.8698, 0.7402], ["H", "2a", 0.0085, 0.9045, 0.0859], ["H", "2a", 0.0299, 0.829, 0.5098], ["H", "2a", 0.1004, 0.2897, 0.2745], ["H", "2a", 0.148, 0.6114, 0.0161], ["H", "2a", 0.1881, 0.5246, 0.7761], ["H", "2a", 0.1863, 0.8953, 0.7751], ["H", "2a", 0.2044, 0.4662, 0.4595], ["H", "2a", 0.1994, 0.1799, 0.4984], ["H", "2a", 0.2434, 0.343, 0.9755], ["H", "2a", 0.2704, 0.7711, 0.3363], ["H", "2a", 0.3241, 1.0073, 0.1942], ["H", "2a", 0.3149, 0.9682, 0.9379], ["H", "2a", 0.4424, 0.7576, 0.1434], ["H", "2a", 0.4392, 0.8718, 0.6072], ["H", "2a", 0.4469, 0.7268, 0.7739], ["H", "2a", 0.5052, 0.9047, 0.365]], "relaxed_in": "r²SCAN", "starting_structure": "a measured one from the Crystallography Open Database"}, "ground_state": {"method": "r²SCAN", "program": "our DFT code", "energy_above_hull_meV_per_atom": 94, "magnetic_order": "none"}, "notes_on_the_results": {"notes": ["The rest of the states lies in shells that aren't named, such as most elements' outer s, or in no orbital, as between the atoms. At the conduction-band bottom it is so large that the named shells are a poor description. Most metals' empty p shells aren't projected on, so their neighbours' counts and shares take in part of that weight.", "The remaining notes are on the crystal's structure and ground state.", "Its volume ends 6% smaller than in the measured structure from which it began, which is beyond the usual error."]}, "run_times": {"this_property": ["Our DFT code, r²SCAN single point with density of states (48 atoms, 4×4×4 k-mesh, 8×8×8 k-mesh for the density of states): 85 s on 16 vCPUs (AMD EPYC)."]}}